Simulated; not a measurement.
{"formula": "SbB3O6", "space_group": "C2", "property": "band gap under pressure", "method": {"name": "r²SCAN, from cells of slightly less and more volume with the shape and atoms relaxed, at 0 K", "program": "dft", "known_error": "In our tests of r²SCAN on nine mostly stiff crystals without moments, the gap's dE/d ln V was on average 1.0 eV from the measured one and its dE/dP 7 meV per GPa, though a soft crystal's error per GPa can be many times that."}, "notes": ["The slopes leave out spin–orbit coupling, which can change them.", "The remaining notes are on the crystal's structure and ground state.", "The gap in r²SCAN is typically 20 to 30% too narrow, by our tests."], "caution": "Some of these results are doubtful; see the notes after them.", "structure": {"cell": {"a": 7.122, "b": 5.016, "c": 6.421, "beta": 105.62}, "sites": [["Sb", "2a", 0, 0, 0], ["B", "2b", 0, 0.7339, 0.5], ["B", "4c", 0.2454, 0.5781, 0.302], ["O", "4c", 0.0932, 0.9133, 0.6876], ["O", "4c", 0.1481, 0.5671, 0.4536], ["O", "4c", 0.1984, 0.7259, 0.1166]], "relaxed_in": "r²SCAN", "starting_structure": "a calculated one, made by putting other elements into a structure from the Materials Project or the Crystallography Open Database and relaxing it with the learned potential PET-OMat"}, "values": {"gap_slope_with_pressure_meV_per_GPa": -45.1, "gap_slope_with_log_volume_eV": 1.82, "least_direct_gap_slope_with_log_volume_eV": null, "hydrostatic_bulk_modulus_GPa": 40.4}, "ground_state": {"method": "r²SCAN", "program": "dft", "energy_above_hull_meV_per_atom": 0, "band_gap_eV": 4.46, "band_gap_with_spin_orbit_eV": 4.43, "magnetic_order": "none"}, "notes_on_the_results": {"notes": ["With 2% less and more volume (steps of 0.02 in ln V), and the shape and atoms relaxed, the pressure changes by +0.83 and −0.78 GPa, which is a bulk modulus of 40.4 GPa. Each 1% of volume changes a by −0.22%, b by 0.97% and c by 0.25%, and the angles too.", "The r²SCAN gap changes by −38 meV when squeezed and by +34 meV when stretched, so dE/d ln V is 1.82 eV and dE/dP is −45.1 meV per GPa.", "The least direct gap changes by −21 meV when squeezed and by −22 meV when stretched. Those make no single slope. The squeezed side alone gives a dE/d ln V of 1.06 eV and the stretched side −1.11, and neither counts as a result."]}, "run_times": {"this_property": ["r²SCAN relaxation in a fixed cell, 7 runs (10 atoms, 405 k-points): from 11 s (2 steps) to 27 s (5 steps) on 16 vCPUs (AMD EPYC), summing to 2.4 min.", "r²SCAN single point with band energies, 3 runs (10 atoms, 96 k-points): from 15 s (bands at 78 k-points) to 17 s (bands at 80 k-points) on 4 vCPUs (AMD EPYC), summing to 47 s.", "Together these used 42 vCPU-minutes."]}}